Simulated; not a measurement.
{"formula": "BaCd2As2", "space_group": "P-3m1", "property": "point defect", "of": {"defect": "O on As's site"}, "method": {"name": "r²SCAN+rVV10 supercell at one k-point, searched from several starting structures in PBEsol, corrected for its size, and set against HSE06's band edges", "program": "VASP 6.6.1, with our DFT code for the band edges and the permittivity, and pydefect 0.10.1 for the correction"}, "notes": ["Charges from +1 to −1 were calculated, in a supercell of 50 atoms whose images lie 11.0 Å apart. There, at one mean-value k-point, away from Γ, VASP relaxed eleven defect structures with PBEsol, and then, with r²SCAN+rVV10, the best at each charge that the defect held. A relaxation stops, often at its first step in the second functional, once it is predicted to gain under 4 meV more in the first or 8 meV in the second, and that gain is counted. One that runs out of steps may have up to 50 meV left. The size correction (after Kumagai and Oba) uses a static permittivity of 19 to 23 by axis.", "O₂ is taken as no richer than at 1000 K and 1 bar, and all else is at 0 K.", "Only the nearest neighbours are listed, so longer bonds may be left out."], "caution": "The crystal's structure or ground state is in some doubt; see the notes after the results.", "values": {"host_band_gap_eV": 0.98, "stable_charges": [1, -1], "further_charges_may_be_stable": true, "transition_levels": [{"charges": "+1/-1", "above_valence_band_eV": 0.53, "below_conduction_band_eV": 0.45}], "formation_energy_with_fermi_level_at_valence_band_top_eV": {"+1": 1.3, "0": 1.92, "-1": 2.36}, "formation_energy_with_fermi_level_in_mid_gap_eV": 1.79, "growth_for_these_energies": {"favours_the_defect": "most", "chemical_potentials_from_elements_at_0_K_eV": {"O": -3.04, "As": -0.67}, "in_equilibrium_with": ["elemental Cd", "solid Ba₃As₂O₆ (structure by analogy)", "solid Ba₂Cd₂As₂O from OQMD"]}, "capture_of_a_carrier": {"charge_before": 0, "captures": "electron", "zero_phonon_line_eV": 0.54, "relaxation_energy_eV": 0.38, "mean_phonon_energy_meV": 15, "huang_rhys_factor": 25.5, "classical_barrier_to_nonradiative_capture_eV": 0.02, "emission_peak_if_radiative_eV": null, "emission_width_at_300_K_eV": null}}, "structure": {"cell": {"a": 4.521, "c": 7.688}, "sites": [["Ba", "1a", 0, 0, 0], ["Cd", "2d", "1/3", "2/3", 0.3708], ["As", "2d", "1/3", "2/3", 0.7367]], "relaxed_in": "r²SCAN+rVV10", "starting_structure": "a calculated one from the Materials Project"}, "ground_state": {"method": "r²SCAN+rVV10", "program": "our DFT code", "energy_above_hull_meV_per_atom": 0, "magnetic_order": "none"}, "notes_on_the_results": {"notes": ["Aligned by the mean electrostatic potential, HSE06's valence-band top lies 0.16 eV below r²SCAN+rVV10's, and its conduction-band bottom 0.15 eV above r²SCAN+rVV10's, whose gap is 0.68 eV with the supercell's settings. Unless it is said below, a deep level stays put while those edges move, so its depth changes by that edge's shift.", "The level (+1/−1) takes more than one electron at once, but there the charge 0 lies 0.09 eV higher, so near that a negative U isn't shown.", "At a charge of +1, it has 3 Ba at 2.52 Å, where As had 4 Cd at 2.74 to 2.81 Å and 3 Ba at 3.30 Å (of which 4 Cd are now 3.51 to 3.70 Å away), and lies 0.9 Å off the site. At a charge of −1, it has 3 Ba at 2.45 Å, where As had 4 Cd at 2.74 to 2.81 Å and 3 Ba at 3.30 Å (of which 4 Cd are now 3.41 to 3.94 Å away), and lies 1.5 Å off the site.", "At a charge of 0 the defect can capture an electron from the conduction-band bottom, which frees 0.54 eV. The atoms then move, by 5.1 amu^½ Å in mass-weighted distance, and give 0.38 eV to phonons, so the emission peaks at 0.16 eV. Of that relaxation, 0.05 eV is the correction for the cell's size, mostly for the ions' polarisation beyond it. The motion and its forces are only those within the cell. By the forces that set off that motion, the phonons' mean energy is 15 meV, and so the Huang–Rhys factor is 25. That makes the band 0.18 eV wide at half its height in the cold, and 0.33 eV at 300 K. The two states' parabolas cross 0.02 eV up, which is the classical barrier to capture without light. Any error in HSE06's gap passes into these energies. This capture is at the level (0/−1), 0.44 eV above the valence-band top and 0.54 eV below the conduction-band bottom. That isn't among the levels above, since the state at a charge of 0 misses being stable by 0.09 eV where it comes nearest. In that state, with one unpaired electron and 40% of the atoms' spin on one O and one Cd, it has 3 Ba at 2.49 Å, where As had 4 Cd at 2.74 to 2.81 Å and 3 Ba at 3.30 Å (of which 4 Cd are now 3.38 to 3.77 Å away), and lies 1.2 Å off the site. Stiff modes rule the phonons' mean energy, so the Huang–Rhys factor is a lower bound. By these energies so much of what the capture frees goes to phonons that it would hardly give light, so its peak and width are only for information. In our tests in GaN, this method's emission peaks were 0.15 to 0.9 eV too low.", "The remaining notes are on the crystal's structure and ground state.", "Learned potentials relaxed some other structures of this formula and put them higher, and DFT didn't calculate them, so one may still be lower.", "At its size, the gap in r²SCAN+rVV10 is typically 20 to 40% too narrow, by our tests, and can be under half the real one."], "on_the_method": {"known_error": "Twenty donors' levels were 0.15 eV from measured ones on average, but the seven deeper than 0.1 eV were 0.4 off and the worst 1.4; formation energies were 0.5 eV off for Schottky and Frenkel pairs, nearly all in halides, and a like calculation of neutral oxygen vacancies was 0.8 eV off."}}, "run_times": {"this_property": ["Our DFT code, r²SCAN single point, 2 runs (5 atoms): 4 s (75 k-points) and 6 s (320 k-points) on 4 vCPUs (AMD EPYC).", "Our DFT code, r²SCAN single point with band energies, 5 runs (5 atoms, 196 k-points): from 5 s (bands at 6 k-points) to 11 s (bands at 118 k-points) on 4 vCPUs (AMD EPYC), summing to 35 s.", "Our DFT code, HSE06 single point with band energies (5 atoms, 144 k-points, bands at 1 k-point): 22 s on 16 vCPUs (AMD EPYC).", "Our DFT code, r²SCAN single point with band energies (5 atoms, 196 k-points, bands at 4 k-points): 13 s on 4 vCPUs (Intel Xeon).", "Our DFT code, r²SCAN DFPT Γ-point phonons, permittivity and Born charges with their ground state (5 atoms, 320 k-points, 845-point k-mesh for the density and further k-points of its own for the field's response): 42 s on 16 vCPUs (AMD EPYC).", "pydefect, finite-size charge corrections, 12 runs: 2 to 3 s each on 4 vCPUs, summing to 28 s.", "Its runs, timed or not, include those on the perfect crystal, and any on an element, but not those behind its hull of competing phases."]}}